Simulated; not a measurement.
{"formula": "ScHfRhIr", "space_group": "F-43m", "property": "Mössbauer parameters", "of": {"nucleus": "193Ir"}, "method": {"name": "r²SCAN", "program": "dft", "known_error": "In our tests its isomer shifts missed 7 measured ones by 0.12 mm/s on average, of a range of 2.5, but none was in an alloy."}, "notes": ["The parameters are for atoms at rest. They are calculated with harder PAW data than usual. Velocities are for the γ ray of 73 keV.", "The isomer shift is against Ir metal, from the density at the nucleus by a straight line that is fitted to the measured shifts of 7 sites. So few sites make the known error itself unsure, and five of them are complex ions, which we calculated in salts of our own choice.", "The values leave out spin–orbit coupling."], "structure": {"cell": {"a": 6.475}, "sites": [["Sc", "4a", 0, 0, 0], ["Hf", "4b", 0.5, 0.5, 0.5], ["Rh", "4c", 0.25, 0.25, 0.25], ["Ir", "4d", 0.75, 0.75, 0.75]], "relaxed_in": "r²SCAN", "starting_structure": "a calculated one from the Alexandria database"}, "values": {"sites": {"Ir": {"isomer_shift_mm_per_s": 1.83, "quadrupole_splitting_mm_per_s": 0}}}, "ground_state": {"method": "r²SCAN", "program": "dft", "energy_above_hull_meV_per_atom": 18, "magnetic_order": "none"}, "notes_on_the_results": {"notes": ["By Löwdin's projections, Ir's d orbitals hold 8.05 electrons. These counts move charge from anions to cations, so they compare only between sites with like neighbours, and to about 0.03 electron."]}, "run_times": {"this_property": ["r²SCAN single point with electric field gradients, 2 runs (4 atoms, 800 eV cutoff): 46 s (18×18×18 k-mesh) and 1.8 min (25×25×25 k-mesh) on 4 vCPUs (AMD EPYC).", "r²SCAN single point (4 atoms, 15×15×15 k-mesh): 16 s on 4 vCPUs (AMD EPYC).", "Together these used 11 vCPU-minutes."]}}